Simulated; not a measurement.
{"series": "Ions by the loss of Cl from BCl₃₋ₙ(NH2)ₙ, in the gas", "what_changes": "the number of Cl ligands that NH2 replaces, n", "about": "These values are gathered from the members' own records, and the series may have further members that aren't given here. A pair of members is compared in the methods that have both. The methods disagree on it if two put it in opposite orders, each by more than any stated margin, and it's otherwise too close to tell if one is within that margin. Signs are counted likewise. A percentage is null where the mean size is within the margin. Agreement between methods doesn't show that they're right.", "quantities": [{"quantity": "the threshold at 0 K of dissociative attachment, with the electron on what is lost, in eV", "methods_and_checks": ["A threshold is the least energy that an electron has to bring for the parts at rest, with no barrier or resonance calculated, and a negative one means that the step gives out energy. Single points in PySCF, in a triple-zeta basis with diffuse functions (quadruple zeta for CCSD(T)), on ωB97X-D3(BJ) structures, with a shared spin–orbit shift and, unless the value is vertical, zero-point energy. A member may never have been made. Each ion has the lowest form that any start reached. Other isomers weren't searched for, and may lie lower. Thresholds of attachment aren't checked against measurements."], "members": [{"member": "e⁻ + BCl3 → BCl2 + Cl⁻", "ωB97M-V": 1.58, "PBE0-D3(BJ)": 1.49, "r²SCAN-D4": 1.37, "B2GP-PLYP-D3(BJ)": 1.5, "CCSD(T)": 1.52}, {"member": "e⁻ + BCl2(NH2) → BCl(NH2) + Cl⁻", "ωB97M-V": 1.68, "PBE0-D3(BJ)": 1.58, "r²SCAN-D4": 1.46, "B2GP-PLYP-D3(BJ)": 1.6, "CCSD(T)": 1.62}, {"member": "e⁻ + BCl(NH2)2 → B(NH2)2 + Cl⁻", "ωB97M-V": 1.81, "PBE0-D3(BJ)": 1.7, "r²SCAN-D4": 1.59, "B2GP-PLYP-D3(BJ)": 1.73, "CCSD(T)": 1.76}], "agreement": {"margin": 0.05, "all methods": {"on_each_member's_sign": {"agree": 3, "disagree": 0}, "on_each_pair's_order": {"agree": 3, "disagree": 0}}, "PBE0-D3(BJ) against ωB97M-V": {"on_each_member's_sign": {"agree": 3, "disagree": 0}, "on_each_pair's_order": {"agree": 3, "disagree": 0}, "mean_difference": -0.1, "mean_absolute_difference_as_percent_of_the_mean_size": 5.9, "mean_absolute_difference_in_changes_between_members_as_percent_of_their_mean_size": 8.7}, "r²SCAN-D4 against ωB97M-V": {"on_each_member's_sign": {"agree": 3, "disagree": 0}, "on_each_pair's_order": {"agree": 3, "disagree": 0}, "mean_difference": -0.217, "mean_absolute_difference_as_percent_of_the_mean_size": 12.8, "mean_absolute_difference_in_changes_between_members_as_percent_of_their_mean_size": 4.3}, "B2GP-PLYP-D3(BJ) against ωB97M-V": {"on_each_member's_sign": {"agree": 3, "disagree": 0}, "on_each_pair's_order": {"agree": 3, "disagree": 0}, "mean_difference": -0.08, "mean_absolute_difference_as_percent_of_the_mean_size": 4.7, "mean_absolute_difference_in_changes_between_members_as_percent_of_their_mean_size": 0.0}, "CCSD(T) against ωB97M-V": {"on_each_member's_sign": {"agree": 3, "disagree": 0}, "on_each_pair's_order": {"agree": 3, "disagree": 0}, "mean_difference": -0.0567, "mean_absolute_difference_as_percent_of_the_mean_size": 3.4, "mean_absolute_difference_in_changes_between_members_as_percent_of_their_mean_size": 4.3}}}, {"quantity": "the threshold at 0 K of dissociative ionisation, in eV", "methods_and_checks": ["A threshold is the least energy that an electron has to bring for the parts at rest, with no barrier or resonance calculated, and a negative one means that the step gives out energy. Single points in PySCF, in a triple-zeta basis with diffuse functions (quadruple zeta for CCSD(T)), on ωB97X-D3(BJ) structures, with a shared spin–orbit shift and, unless the value is vertical, zero-point energy. A member may never have been made. Each ion has the lowest form that any start reached. Other isomers weren't searched for, and may lie lower. The check that follows covers only the members that are marked as within it. On 16 measured thresholds of dissociative ionisation (of halomethanes, three hydrides and three carbonyls), ωB97M-V is off by a mean of 0.25 eV (2.1%), which passes the limit of 3% that was set beforehand, as do its trends."], "members": [{"member": "e⁻ + BCl3 → BCl2⁺ + Cl + 2 e⁻", "ωB97M-V": 12.37, "PBE0-D3(BJ)": 12.46, "r²SCAN-D4": 12.42, "B2GP-PLYP-D3(BJ)": 12.31, "CCSD(T)": 12.39}, {"member": "e⁻ + BCl2(NH2) → BCl(NH2)⁺ + Cl + 2 e⁻", "ωB97M-V": 11.95, "PBE0-D3(BJ)": 12.03, "r²SCAN-D4": 12.01, "B2GP-PLYP-D3(BJ)": 11.9, "CCSD(T)": 12.01}, {"member": "e⁻ + BCl(NH2)2 → B(NH2)2⁺ + Cl + 2 e⁻", "ωB97M-V": 11.04, "PBE0-D3(BJ)": 11.11, "r²SCAN-D4": 11.12, "B2GP-PLYP-D3(BJ)": 11.01, "CCSD(T)": 11.11}], "agreement": {"margin": 0.05, "all methods": {"on_each_member's_sign": {"agree": 3, "disagree": 0}, "on_each_pair's_order": {"agree": 3, "disagree": 0}}, "PBE0-D3(BJ) against ωB97M-V": {"on_each_member's_sign": {"agree": 3, "disagree": 0}, "on_each_pair's_order": {"agree": 3, "disagree": 0}, "mean_difference": 0.08, "mean_absolute_difference_as_percent_of_the_mean_size": 0.7, "mean_absolute_difference_in_changes_between_members_as_percent_of_their_mean_size": 1.5}, "r²SCAN-D4 against ωB97M-V": {"on_each_member's_sign": {"agree": 3, "disagree": 0}, "on_each_pair's_order": {"agree": 3, "disagree": 0}, "mean_difference": 0.0633, "mean_absolute_difference_as_percent_of_the_mean_size": 0.5, "mean_absolute_difference_in_changes_between_members_as_percent_of_their_mean_size": 2.3}, "B2GP-PLYP-D3(BJ) against ωB97M-V": {"on_each_member's_sign": {"agree": 3, "disagree": 0}, "on_each_pair's_order": {"agree": 3, "disagree": 0}, "mean_difference": -0.0467, "mean_absolute_difference_as_percent_of_the_mean_size": 0.4, "mean_absolute_difference_in_changes_between_members_as_percent_of_their_mean_size": 2.3}, "CCSD(T) against ωB97M-V": {"on_each_member's_sign": {"agree": 3, "disagree": 0}, "on_each_pair's_order": {"agree": 3, "disagree": 0}, "mean_difference": 0.05, "mean_absolute_difference_as_percent_of_the_mean_size": 0.4, "mean_absolute_difference_in_changes_between_members_as_percent_of_their_mean_size": 3.8}}}, {"quantity": "the threshold at 0 K of dissociative attachment, with the electron on what remains, in eV", "methods_and_checks": ["A threshold is the least energy that an electron has to bring for the parts at rest, with no barrier or resonance calculated, and a negative one means that the step gives out energy. Single points in PySCF, in a triple-zeta basis with diffuse functions (quadruple zeta for CCSD(T)), on ωB97X-D3(BJ) structures, with a shared spin–orbit shift and, unless the value is vertical, zero-point energy. A member may never have been made. Each ion has the lowest form that any start reached. Other isomers weren't searched for, and may lie lower. Thresholds of attachment aren't checked against measurements."], "members": [{"member": "e⁻ + BCl3 → BCl2⁻ + Cl", "ωB97M-V": 3.74, "PBE0-D3(BJ)": 3.85, "r²SCAN-D4": 3.85, "B2GP-PLYP-D3(BJ)": 3.78, "CCSD(T)": 3.61}, {"member": "e⁻ + BCl2(NH2) → BCl(NH2)⁻ + Cl", "ωB97M-V": 4.51, "PBE0-D3(BJ)": 4.61, "r²SCAN-D4": 4.59, "B2GP-PLYP-D3(BJ)": 4.53, "CCSD(T)": 4.42}, {"member": "e⁻ + BCl(NH2)2 → B(NH2)2⁻ + Cl", "ωB97M-V": 5.34, "PBE0-D3(BJ)": 5.32, "r²SCAN-D4": 5.29, "B2GP-PLYP-D3(BJ)": 5.26, "CCSD(T)": 5.13}], "agreement": {"margin": 0.05, "all methods": {"on_each_member's_sign": {"agree": 3, "disagree": 0}, "on_each_pair's_order": {"agree": 3, "disagree": 0}}, "PBE0-D3(BJ) against ωB97M-V": {"on_each_member's_sign": {"agree": 3, "disagree": 0}, "on_each_pair's_order": {"agree": 3, "disagree": 0}, "mean_difference": 0.0633, "mean_absolute_difference_as_percent_of_the_mean_size": 1.7, "mean_absolute_difference_in_changes_between_members_as_percent_of_their_mean_size": 8.1}, "r²SCAN-D4 against ωB97M-V": {"on_each_member's_sign": {"agree": 3, "disagree": 0}, "on_each_pair's_order": {"agree": 3, "disagree": 0}, "mean_difference": 0.0467, "mean_absolute_difference_as_percent_of_the_mean_size": 1.8, "mean_absolute_difference_in_changes_between_members_as_percent_of_their_mean_size": 10.0}, "B2GP-PLYP-D3(BJ) against ωB97M-V": {"on_each_member's_sign": {"agree": 3, "disagree": 0}, "on_each_pair's_order": {"agree": 3, "disagree": 0}, "mean_difference": -0.00667, "mean_absolute_difference_as_percent_of_the_mean_size": 1.0, "mean_absolute_difference_in_changes_between_members_as_percent_of_their_mean_size": 7.5}, "CCSD(T) against ωB97M-V": {"on_each_member's_sign": {"agree": 3, "disagree": 0}, "on_each_pair's_order": {"agree": 3, "disagree": 0}, "mean_difference": -0.143, "mean_absolute_difference_as_percent_of_the_mean_size": 3.2, "mean_absolute_difference_in_changes_between_members_as_percent_of_their_mean_size": 7.5}}}]}